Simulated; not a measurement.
{"formula": "Y3Zn3Ga2", "space_group": "Cmcm", "property": "Bader charges", "method": {"name": "r²SCAN, with Bader's analysis of the density", "program": "our DFT code", "known_error": "In our tests on over 100 crystals, our DFT code's and VASP's mean charges of an element differed by 0.01 e in the median, and by about 0.3 e at most, in perchlorates, where our DFT code's match a calculation with all the electrons."}, "notes": ["Sites are numbered by element in the order of the structure's list, and are given only where an element's atoms differ by 0.05 e or more.", "A Bader charge is not an oxidation state: in a salt it's usually smaller, and in an alloy it also counts how the atoms share the space.", "Our own script averages the atoms' charges, and gives any maximum of the density on a bond between two like atoms of a non-metal or metalloid to those atoms.", "Electrons between the atoms, as in an electride, count as an atom's unless the density has a maximum there."], "structure": {"cell": {"a": 4.345, "b": 10.495, "c": 14.546}, "sites": [["Y", "4c", 0, 0.1276, 0.25], ["Y", "8f", 0, 0.4064, 0.1079], ["Zn", "4c", 0, 0.8402, 0.25], ["Zn", "8f", 0, 0.1153, 0.0353], ["Ga", "8f", 0, 0.2991, 0.603]], "relaxed_in": "r²SCAN", "starting_structure": "a calculated one from the Alexandria database"}, "values": {"mean_charges_e": {"Y": 1.58, "Zn": -0.87, "Ga": -1.06}, "charges_of_unlike_sites_e": {"Zn1": -1.36, "Zn2": -0.63}, "mean_basin_volumes_Å3": {"Y": 17.3, "Zn": 22.2, "Ga": 23.7}}, "ground_state": {"method": "r²SCAN", "program": "our DFT code", "energy_above_hull_meV_per_atom": 44, "magnetic_order": "none"}, "run_times": {"this_property": ["Our DFT code, r²SCAN single point with Bader charges (16 atoms, 288 k-points): 14 s on 16 vCPUs (AMD EPYC)."]}}